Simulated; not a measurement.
{"formula": "NbPt2Be", "space_group": "P4/mmm", "property": "orbital make-up of the electronic states", "method": {"name": "r²SCAN, with Löwdin's projections of the states", "program": "our DFT code", "known_error": "In our tests on 61 crystals, our DFT code and VASP agreed within 0.05 eV on a centre and 1 point on a share nine times in ten, but another choice of orbitals often changes a share by 10 to 60% of itself, and typically moves a centre by 0.1 eV, or by 0.3 for an early metal's d and 0.7 for a metal's p."}, "notes": ["Our DFT code projects the states on free atoms' orbitals, made orthogonal by Löwdin's method, and our own script averages over energy, so counts and shares are approximate.", "A shell's centre is the mean energy of the middle 80% of its filled states, over all its element's atoms, and its marks are the means around their 10% and 90% points. Its count includes its share of the bonds, so a formally empty shell has one too.", "Energies are from the Fermi level, and states are counted down to −12 eV, or −17 for Nb 4d. A shell may have gaps between its marks, so its centre is a mean and needn't be a level. Weight in a distant band can pull a mark far out, and the centre too.", "Densities of states are of both spins, and are converged to about 5%, except beside narrow peaks and in dips. Those at the Fermi level are averaged over about 0.1 eV, so beside a steep edge they take in its tail.", "The rest of the states lies in shells that aren't named, such as most elements' outer s, or in no orbital, as between the atoms. Most metals' empty p shells aren't projected on, so their neighbours' counts and shares take in part of that weight.", "These states are calculated without spin–orbit coupling, which would split Pt 5d."], "structure": {"cell": {"a": 2.791, "c": 7.032}, "sites": [["Nb", "1a", 0, 0, 0], ["Pt", "2h", 0.5, 0.5, 0.2937], ["Be", "1b", 0, 0, 0.5]], "relaxed_in": "r²SCAN", "starting_structure": "a calculated one from the Open Quantum Materials Database"}, "values": {"filled_shells": {"Nb 4d": {"electrons_per_atom": 4.2, "centre_eV": -2.71, "lower_mark_eV": -5.8, "upper_mark_eV": -0.5}, "Pt 5d": {"electrons_per_atom": 8.8, "centre_eV": -4.28, "lower_mark_eV": -6.4, "upper_mark_eV": -2.1}}, "states_at_the_fermi_level_per_eV_per_atom": 0.38, "mean_states_per_eV_per_atom_in_ranges_from_the_fermi_level": {"−1.5 to 0 eV": 0.48, "−0.3 to 0 eV": 0.36, "0 to 0.3 eV": 0.4, "0 to 1.5 eV": 0.49}, "shares_at_the_fermi_level_percent": {"Nb 4d": 54, "Pt 5d": 35, "the rest": 11}, "states_at_the_fermi_level_per_eV_per_atom_of_its_element": {"Nb 4d": 0.82, "Pt 5d": 0.27}}, "ground_state": {"method": "r²SCAN", "program": "our DFT code", "energy_above_hull_meV_per_atom": 0, "magnetic_order": "none"}, "notes_on_the_results": {"notes": ["Within 1.5 eV of the Fermi level the density of states, per eV and atom and averaged over about 0.1 eV, is highest (0.70) at +1.30 eV. Within 1.5 eV of the Fermi level it is lowest (0.32) at −0.35 eV."]}, "run_times": {"this_property": ["Our DFT code, r²SCAN single point with density of states (4 atoms, 845 k-points, 5,290-point k-mesh for the density of states): 24 s on 4 vCPUs (Intel Xeon)."]}}